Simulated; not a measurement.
{"fragment": "AlHCl2", "formula": "AlHCl2", "face": "Al₃Ti(110)", "about": "Part of a network of reactions for the thermal atomic layer deposition of Al3Ti on itself. The slab was cut from the crystal at rev-vdW-DF2's lattice (a = 3.833, c = 8.610 Å), and is 8.1 Å thick, with its lowest 57% of atoms held and Al outermost. In rev-vdW-DF2 it had the lowest surface energy of 23 endings of 9 low-index faces that aren't polar, each in its smallest cell, at chemical potentials midway between those of the film's equilibria with its two neighbouring solids. In rev-vdW-DF2's tests of this slab with Cl, CO and an adatom, a finer k-mesh than the energies' moved an energy of adsorption by up to 0.03 eV (1.9%), a wider cell (where the site was the same) by 0.007 eV (0.5%), and more held layers by 0.07 eV (4.5%), where the percentages are of those energies' mean size.", "method": "Plane-wave PAW DFT. rev-vdW-DF2 made the structures and vibrations, from starts that learned potentials proposed, and r²SCAN+rVV10, optB88-vdW and RPBE are single points on those structures. optB88-vdW is close kin to rev-vdW-DF2, so their agreement shows little, and RPBE has no dispersion, so it binds large fragments too weakly. A star marks what is adsorbed. Each fragment is alone in its cell on a clean face, where a film that grows is crowded and rough. Energies are electronic, with no zero-point energy unless they say so. The slab is Al66Ti18, with its lowest 48 atoms held, in a cell of 1.40 nm² by 25 Å, with a dipole correction. Its k-mesh is 2×2 shifted for structures and 3×3 shifted for energies, which are extrapolated from a Gaussian smearing of 0.2 eV. Each energy had a search for lower electronic states. rev-vdW-DF2's also tested for a magnet, and the other methods have spin only where it found one. Free molecules and solids were relaxed in rev-vdW-DF2 too, in cells and meshes of their own, and each method has one cutoff for them and the slab. Atoms count as bonded within 1.22 times the sum of their covalent radii plus 0.1 Å, and hollows of different stacking aren't told apart. Wavenumbers are with the slab held still, so by the reduced mass the stretch of a bond to one of its atoms is too low, by up to about half where that atom is much the lighter.", "search": "The learned potential PET-MAD relaxed 112 starts, which were made by docking it at random sites. It then tried 64 changes to the lowest. Another learned potential relaxed 144 more starts. DFT relaxed 3 of the proposed structures.", "known_errors": ["Against 9 binding energies of H, O and small molecules on Ru, Rh and Ir, derived from measurements, the mean absolute error was 0.33 eV (29% of the mean size) in rev-vdW-DF2, 0.49 (43%) in r²SCAN+rVV10, 0.33 (29%) in optB88-vdW and 0.29 (25%) in RPBE. In rev-vdW-DF2, all of them were too strong. RPBE's error is mostly that of NH₃ and two alkanes, which it binds too weakly or not at all. In rev-vdW-DF2, 7 differences between them of over 0.2 eV (0.61 on average) were 25% off, and 100% had the right sign. So rev-vdW-DF2 missed our pass mark (0.2 eV and 25%, with differences under 50% off and 85% right in sign). Trends between faces are barely tested. No measured case had a halogen, a precursor or a large ligand, or was on Mo or a compound.", "In all 26 whole reactions that were checked against tabulated enthalpies (of metal halides, carbonyls and RuO₄), all four methods put the way from the gaseous precursor to the film too far uphill, by a mean 1.6 to 1.9 eV a molecule (47% to 57% of the mean size). Their spread doesn't show this error, and how it's shared among the steps is unknown.", "A random 75 early fragments were searched again, about three times as hard and from another seed. In rev-vdW-DF2 that found a state over 0.1 eV lower (3% of a mean formation energy) in 6 of them, by at most 0.8 eV. The larger ones among them had had about 50 to 65 starts on PET-MAD, where later ones have 112."], "first_starts_that_became_something_else_on_PET-MAD": {"AlCl2* + H*": 7, "AlHCl* + Cl*": 3}, "adsorption_energy_eV": {"reaction": "AlHCl2(g) → AlHCl2*", "rev-vdW-DF2": -1.95, "r²SCAN+rVV10": -2.12, "optB88-vdW": -1.9, "RPBE": -1.27, "range": "0.85 eV, 47% of their mean size (0.22 eV without RPBE)", "signs": "agree"}, "formation_energy_eV": {"reaction": "Al(solid) + 2 HCl(g) → AlHCl2* + 0.5 H2(g)", "rev-vdW-DF2": -3.62, "r²SCAN+rVV10": -3.8, "optB88-vdW": -3.81, "RPBE": -2.89, "range": "0.92 eV, 26% of their mean size (0.19 eV without RPBE)", "signs": "agree"}, "desorption": {"about": "Whole, by detailed balance with an ideal gas, assuming that every collision sticks with no barrier, on 15 sites a nm². It may react sooner. The adsorbate's atoms vibrate harmonically on a rigid slab, with imaginary modes and those under 50 cm⁻¹ raised to that, which understates the entropy of what is loosely bound.", "°C": [200, 300, 400], "rev-vdW-DF2_zero_point_change_on_adsorbing_eV": 0.03, "free_energy_of_adsorption_at_10_Pa_eV": {"rev-vdW-DF2": [-0.65, -0.39, -0.13], "r²SCAN+rVV10": [-0.82, -0.56, -0.3], "optB88-vdW": [-0.6, -0.34, -0.08], "RPBE": [0.04, 0.29, 0.55]}, "log10_rate_constant_per_s": {"rev-vdW-DF2": [-3.0, 0.4, 2.8], "r²SCAN+rVV10": [-4.8, -1.1, 1.6], "optB88-vdW": [-2.5, 0.9, 3.2], "RPBE": [4.3, 6.5, 8.0], "range": [9.1, 7.6, 6.4], "range_without_RPBE": [2.3, 2.0, 1.6]}}, "in_rev-vdW-DF2": {"bonded": "Al to 4 Al and 1 Ti; Cl to 1 Al (×2); H to 1 Al", "bonds_to_the_slab_Å": {"Al1–Al(s)": [2.62, 2.83, 2.89, 3.15], "Al1–Ti(s)": [2.66], "Cl2–Al(s)": [2.59], "Cl3–Al(s)": [2.61], "H4–Al(s)": [1.75]}, "own_bonds_Å": {"Al1–Cl2": 2.26, "Al1–Cl3": 2.26, "Al1–H4": 1.79}, "bader_charge_e": -1.28, "bader_charges_e": {"Al1": 1.26, "Cl2": -0.85, "Cl3": -0.85, "H4": -0.85}, "work_function_eV": {"clean": 4.3, "with_it": 4.61}, "d_band_centre_of_the_bonded_atoms_when_clean_eV": 1.23, "largest_move_of_a_slab_atom_Å": 0.12, "wavenumbers_cm-1": "53 69 83 115 128 182 214 367 402 611 1108 1290", "poses_and_their_eV_above_it_on_the_structures_mesh": [["Al to 4 Al and 1 Ti; Cl to 1 Al (×2); H to 1 Al", 0.0], ["Al to 4 Al and 1 Ti; Cl to 1 Al (×2)", 0.14]], "structure_Å": "Al1 0.00 0.00 1.33; Cl2 0.96 -1.63 2.55; Cl3 -1.62 1.04 2.51; H4 1.14 1.33 1.71; Ti(s) -0.26 -0.21 -1.32; Al(s) -1.63 -2.32 -0.06; Al(s) 1.18 1.99 0.09; Al(s) 1.13 -2.35 0.08; Al(s) -1.65 1.92 0.05"}, "run_times": ["a search for a fragment's poses with the learned potential PET-MAD (88 atoms): 349 s on 16 vCPUs (AMD EPYC).", "relaxations with a learned potential, and not DFT (88 atoms): 20 s on one shared H100.", "rev-vdW-DF2 relaxation of a slab, 4 runs (84 to 88 atoms): 22 to 107 s each on 16 vCPUs (AMD EPYC, Intel Xeon).", "rev-vdW-DF2 single point on a slab, with a search for lower electronic states, 3 runs (84 to 88 atoms): 16 to 228 s each on 16 vCPUs (AMD EPYC).", "r²SCAN+rVV10 single point on a slab, with a search for lower electronic states, 2 runs (84 to 88 atoms): 87 to 198 s each on 16 vCPUs (AMD EPYC).", "optB88-vdW single point on a slab, with a search for lower electronic states, 2 runs (84 to 88 atoms): 23 to 36 s each on 16 vCPUs (AMD EPYC).", "RPBE single point on a slab, with a search for lower electronic states, 2 runs (84 to 88 atoms): 21 to 26 s each on 16 vCPUs (AMD EPYC).", "rev-vdW-DF2 force constants of an adsorbate by finite differences in the DFT code (88 atoms): 271 s on 16 vCPUs (AMD EPYC)."]}